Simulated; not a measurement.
{"formula": "Ag(XeF2)2(PF6)", "space_group": "I4/mcm", "property": "band gap", "method": {"name": "HSE06, without phonons or spin–orbit coupling, but for the values that name the coupling", "program": "dft", "known_error": "In our tests on 80 compounds of Cu or Ag, HSE06 missed the measured gap by 0.35 eV on average, and was usually too narrow."}, "notes": ["The change that spin–orbit coupling makes to the gap is from HSE06 made self-consistent with it.", "Coordinates of k are in the reciprocal axes of the conventional cell.", "The remaining notes are on the crystal's structure and ground state.", "A measured crystal that otherwise matches it is reported with a distortion to a lower symmetry, which the calculated one lacks."], "values": {"band_gap_eV": 2.7, "gap_type": "indirect", "valence_top_at": "Γ", "conduction_bottom_at": "zone-boundary point k = (0, 0, 1)", "least_direct_gap_eV": 2.86, "least_direct_gap_at": "Γ", "band_gap_with_spin_orbit_eV": 2.66, "least_direct_gap_with_spin_orbit_eV": 2.83}, "structure": {"cell": {"a": 8.211, "c": 12.675}, "sites": [["Ag", "4d", 0, 0.5, 0], ["P", "4c", 0, 0, 0], ["Xe", "8e", 0.25, 0.25, 0.25], ["F", "8f", 0, 0, 0.1276], ["F", "16k", 0.0838, 0.1786, 0], ["F", "16l", 0.116, 0.616, 0.1464]], "relaxed_in": "r²SCAN+rVV10", "starting_structure": "a measured one from the Crystallography Open Database"}, "ground_state": {"method": "r²SCAN+rVV10", "program": "dft", "energy_above_hull_meV_per_atom": 0, "band_gap_eV": 1.7, "band_gap_with_spin_orbit_eV": 1.65, "magnetic_order": "none"}, "notes_on_the_results": {"notes": ["The remaining notes are on the crystal's structure and ground state.", "Its volume ends 6% smaller than in the measured structure from which it began. The calculation leaves out thermal and zero-point expansion.", "The crystal's relaxation began in space group I-4c2 with 28 atoms in the primitive cell, and ended within 0.03 Å of the higher symmetry of space group I4/mcm."]}, "run_times": {"this_property": ["HSE06 single point with band energies (28 atoms, 3×3×3 k-mesh, bands at 5 k-points): 68 s on 16 vCPUs (AMD EPYC).", "HSE06 single point (28 atoms, 2×2×2 k-mesh): 18 s on 16 vCPUs (AMD EPYC).", "HSE06+SOC single point (28 atoms, 2×2×2 k-mesh): 97 s on 16 vCPUs (AMD EPYC).", "Together these used 49 vCPU-minutes."]}}